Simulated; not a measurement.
{"formula": "Sc4AuC2P", "space_group": "P-6m2", "property": "Mössbauer parameters", "of": {"nucleus": "197Au"}, "method": {"name": "r²SCAN", "program": "dft", "known_error": "Those of linear gold(I) were 11 to 38% too small, and those of square-planar gold(III) up to 1.9 mm/s off, most of all where the measured one is near zero."}, "notes": ["Spin–orbit coupling is left out, which can move the gradients at and beside Au. In our tests it moved some heavy elements' by next to nothing, and Bi's in Bi₂Se₃ by over half.", "The line was fitted to shifts from −1.47 to +2.45 mm/s, so one outside that range may be further off."], "structure": {"cell": {"a": 3.449, "c": 12.679}, "sites": [["Sc", "2g", 0, 0, 0.3627], ["Sc", "2h", "1/3", "2/3", 0.1705], ["Au", "1a", 0, 0, 0], ["C", "2i", "2/3", "1/3", 0.2547], ["P", "1d", "1/3", "2/3", 0.5]], "relaxed_in": "r²SCAN", "starting_structure": "a calculated one from the Open Quantum Materials Database"}, "values": {"sites": {"Au": {"isomer_shift_mm_per_s": null, "quadrupole_splitting_mm_per_s": 2.88, "Vzz_1e21_V_per_m2": 27.2, "asymmetry": 0, "Vzz_axis": "along c"}}}, "ground_state": {"method": "r²SCAN", "program": "dft", "energy_above_hull_meV_per_atom": 82, "magnetic_order": "none"}, "notes_on_the_results": {"notes": ["The parameters are for atoms at rest. Velocities are for the γ ray of 77.3 keV. The splitting has the sign of eQVzz, for the ground level's tabulated quadrupole moment Q of +547 mb (Stone, IAEA, INDC(NDS)-0833, 2021).", "At Au the isomer shift comes out as +7.84 mm/s.", "By Löwdin's projections in the DFT code, Au's d orbitals hold 9.73 electrons, and dxy + dx²−y² − (dxz + dyz)/2 − dz² is +0.04, with z along the axis of Vzz. These counts move charge from anions to cations, so they compare only between sites with like neighbours, and to about 0.03 electron. A positive imbalance makes Vzz more positive, but uneven p orbitals, which aren't counted, often outweigh it.", "The isomer shift is against a source in Pt, from the density at the nucleus by a straight line that is fitted to the measured shifts of 12 sites. It misses those by nearly a fifth of their range, so the shift isn't given as a value."]}, "run_times": {"this_property": ["r²SCAN single point with electric field gradients (8 atoms, 4,032 k-points): 32 s on 4 vCPUs (Intel Xeon).", "r²SCAN single point with electric field gradients on a coarser k-mesh as a check (8 atoms, 1,620 k-points): 43 s on 4 vCPUs (Intel Xeon).", "r²SCAN single point (8 atoms, 784 k-points): 31 s on 4 vCPUs (Intel Xeon).", "Together these used 7.1 vCPU-minutes."]}}